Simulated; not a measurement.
{"formula": "NpAm6O12", "space_group": "R-3", "property": "relaxed structure and formation energy", "method": {"name": "r²SCAN", "program": "dft", "known_error": "On compounds of Pa to Cm in our tests, with or without rVV10, it missed over 50 measured formation enthalpies by 0.07 to 0.08 eV per atom and 147 volumes by 2.2% on average."}, "notes": ["DFT took every step of the relaxation. No distortion of lower symmetry was looked for, except any that an order of spins or orbitals brings, so the crystal may be unstable against one.", "The values with spin–orbit coupling rest on a further run, with no atom moved and the spins started along c. All the others leave it out. With Pa to Cm we haven't tested the coupling's effect on the formation energy against measurement, and it can differ much between functionals and between programs.", "The hull is built from a list of measured and predicted phases of these elements, in the same method. Most of those were relaxed by a learned potential and then loosely by DFT, which in a few left the potential's cell as it was.", "In our tests the cohesive energies of Th to Cm missed by up to 1 eV per atom.", "The density takes Am's mass number as 243.", "A label such as O1 counts that element's sites, in the structure's order.", "Our list of phases has no other structure of this formula, so none was compared.", "Nearly all the compounds of Am from which the hull is built are copies of like elements' compounds, so a missing competing phase is likelier than usual.", "A partly filled 5f shell has several states in r²SCAN, and a calculation can end in one that is up to 0.1 eV per atom above the lowest, with another gap and another ranking of the magnetic orders. In our tests against measurement, r²SCAN bound trivalent americium too weakly, by about 0.8 eV for each Am atom, and tetravalent by 0.4. So it can make americium divalent where it really isn't.", "The moments on neptunium and americium are the spins alone, without the orbital moment, which opposes the spin and is usually as large or larger. The real moments on neptunium and americium, and their order, may be quite different, or they may vanish.", "Its two gaps alone don't show whether spin–orbit coupling has inverted the bands.", "r²SCAN can choose the wrong magnetic order, or give one to a crystal that really has none."], "values": {"formation_energy_eV_per_atom": -3.31, "energy_above_hull_meV_per_atom": 0, "cohesive_energy_eV_per_atom": 6.06, "band_gap_eV": 0.12, "gap_is_direct": false, "least_direct_gap_eV": 0.23, "density_g_per_cm3": 10.89, "volume_Å3_per_atom": 15.14, "magnetic_order": "ferromagnetic", "kind_of_order_is_decided_in_this_method": true, "net_moment_μB_per_formula_unit": 37.0, "formation_energy_with_spin_orbit_eV_per_atom": -3.375, "band_gap_with_spin_orbit_eV": 0.06, "dimensions_of_bonding": 3, "is_polar": false, "nearest_neighbours_Å": {"Np–O": 2.11, "Am–O": 2.26}, "neighbours": {"Np": "6 O at 2.11 Å [NpO₆ octahedron, angles 83 to 97°]", "Am": "7 O at 2.26 to 2.64 Å", "O1": "4 Am at 2.26 to 2.45 Å", "O2": "1 Np at 2.11 Å and 3 Am (1 at 2.41, 1 at 2.44 and 1 at 2.64 Å)"}, "shortest_distances_of_other_pairs_Å": {"Np–Am": 3.7, "Am–Am": 3.71}, "lowest_mixture_of_other_formulas": [{"formula": "Am7O12", "space_group": "R-3", "share_of_atoms": 0.63, "formation_energy_eV_per_atom": -3.207, "structure_is_by_analogy": true}, {"formula": "Am2O3", "space_group": "Ia-3", "share_of_atoms": 0.195, "formation_energy_eV_per_atom": -3.215}, {"formula": "Np9AmO20", "space_group": "P-1", "share_of_atoms": 0.175, "formation_energy_eV_per_atom": -3.641, "structure_is_by_analogy": true}], "energy_above_that_mixture_meV_per_atom": -26}, "structure": {"cell": {"a": 10.136, "c": 9.7}, "sites": [["Np", "3a", 0, 0, 0], ["Am", "18f", 0.0459, 0.256, 0.6505], ["O", "18f", 0.0316, 0.2247, 0.4], ["O", "18f", 0.0419, 0.1975, 0.8914]], "relaxed_in": "r²SCAN", "before_relaxation": {"source": "a guess, made by putting other elements into another crystal's structure, with its cell estimated from like compounds, by learned potentials and a fit to DFT's volumes", "space_group": "R-3", "cell": {"a": 10.186, "c": 9.689}, "sites": [["Np", "3a", 0, 0, 0], ["Am", "18f", 0.041, 0.2533, 0.6423], ["O", "18f", 0.0335, 0.2231, 0.4006], ["O", "18f", 0.0383, 0.1919, 0.8895]]}}, "notes_on_the_results": {"notes": ["Through its 6 O, Np shares edges with 6 Am, and corners with 6 Am. Through its 7 O, Am shares edges with 1 Np and 8 Am, and corners with 1 Np and 2 Am.", "The formation energy is relative to α-Np, distorted double hcp Am (antiferromagnetic in r²SCAN, unlike the real metal) and O₂ molecules.", "The relaxed crystal is itself among the listed phases, one built by analogy with a form of Sm₆NpO₁₂.", "Neptunium and americium have no stable isotopes, so this crystal is radioactive.", "The band gap is indirect, from a point near k = (0.08, 0.51, 0.42) to Γ. Both edges of the gap belong to the majority spin. The least direct gap within one spin lies at Γ. r²SCAN puts the filled 5f levels of neptunium and americium too high and the empty ones too low, so the real gap may be much wider than r²SCAN's, as it was by 1.5 to 2 eV in our tests of three dioxides. Here k is in the reciprocal axes of the conventional cell."]}, "run_times": {"relaxation_and_ground_state": ["r²SCAN single point, 5 runs (19 atoms, spin-polarised): from 68 s to 2.7 min (both of those: 54 k-points, light settings) on 4 vCPUs (Intel Xeon), summing to 8.8 min.", "r²SCAN single point, 19 runs (spin-polarised): from 16 s (38 atoms, 3×3×3 k-mesh, light settings) to 8.9 min (76 atoms, 48 k-points) on 16 vCPUs, summing to 32 min.", "r²SCAN relaxation, 3 runs (spin-polarised): from 4.5 min (38 atoms, 36 k-points, 5 steps) to 12 min (76 atoms, 25 k-points, 5 steps) on 16 vCPUs (Intel Xeon), summing to 23 min.", "r²SCAN single point with band energies, 3 runs (19 atoms, spin-polarised): from 39 s (54 k-points, bands at 15 k-points) to 2.0 min (192 k-points, bands at 79 k-points) on 16 vCPUs (Intel Xeon), summing to 4.1 min.", "r²SCAN+SOC single point with band energies, 2 runs (19 atoms, 54 k-points): 4.2 min (bands at 15 k-points) and 19 min (with a search for the band edges over many further k-points) on 16 vCPUs (Intel Xeon).", "Together these used 23 vCPU-hours."]}}